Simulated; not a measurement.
{"formula": "BaSe3", "space_group": "P-42_1m", "property": "point defect", "of": {"defect": "I on Se's site", "site": ["Se", "4e", 0.1917, 0.6917, 0.4848]}, "method": {"name": "HSE06 supercell at one k-point, with the atoms held where r²SCAN+rVV10 left them after a search in PBEsol, and corrected for its size", "program": "VASP 6.6.1, with our DFT code for the band gap and the permittivities, and pydefect 0.10.1 for the correction", "known_error": "Twenty donors' levels were 0.13 eV from measured ones on average, but the eight deeper than 0.1 eV were 0.3 off and the worst 1.2."}, "notes": ["Charges from +1 to −1 were calculated, in a supercell of 48 atoms whose images lie 10.3 Å apart. There, at one mean-value k-point, away from Γ, VASP relaxed eleven defect structures with PBEsol, and then, with r²SCAN+rVV10, the best at each charge that the defect held. A relaxation stops, often at its first step in the second functional, once it is predicted to gain under 4 meV more in the first or 8 meV in the second, and that gain is counted. One that runs out of steps may have up to 50 meV left. The size correction (after Kumagai and Oba) uses a static permittivity of 12.3 to 13.9 by axis. Of two sites it is on the one that is lowest at a charge of +1, by 0.71 eV in PBEsol. Its other charges were started only there, and on another site its levels may differ.", "Only the nearest neighbours are listed, so longer bonds may be left out.", "The remaining notes are on the crystal's structure and ground state.", "The gap in r²SCAN+rVV10 is typically 20 to 30% too narrow, by our tests."], "caution": "The crystal's structure or ground state is in some doubt; see the notes after the results.", "values": {"host_band_gap_eV": 1.91, "stable_charges": [1, 0, -1], "transition_levels": [{"charges": "+1/0", "above_valence_band_eV": 1.01, "below_conduction_band_eV": 0.91}, {"charges": "0/-1", "above_valence_band_eV": 1.43, "below_conduction_band_eV": 0.48}]}, "structure": {"cell": {"a": 7.297, "c": 4.233}, "sites": [["Ba", "2a", 0, 0, 0], ["Se", "2c", 0, 0.5, 0.1713], ["Se", "4e", 0.1917, 0.6917, 0.4848]], "relaxed_in": "r²SCAN+rVV10", "starting_structure": "a measured one from the Crystallography Open Database"}, "ground_state": {"method": "r²SCAN+rVV10", "program": "our DFT code", "energy_above_hull_meV_per_atom": 0, "magnetic_order": "none"}, "notes_on_the_results": {"notes": ["VASP then ran HSE06 on three of the defect's structures and on the perfect cell, with the atoms held. Those are the states that were stable in r²SCAN or might become so, and the hybrid hasn't tested any other charge. The valence-band top is the perfect cell's highest level, moved by r²SCAN's step from its k-point to the true top, and the gap of 1.9 eV is HSE06's by our DFT code.", "As the Fermi level rises through the gap, the defect's charge goes from +1 to 0, then −1. (+1/0) lies 1.01 eV above the valence-band top and 0.91 eV below the conduction-band bottom. (0/−1) lies 1.43 eV above the valence-band top and 0.48 eV below the conduction-band bottom.", "Counting from the valence-band top, the study from r²SCAN+rVV10's energies, in the same gap, has (+1/0) at 0.97 eV; (0/−1) at 1.42 eV.", "At a charge of +1, it has 2 Se at 2.93 to 3.58 Å and 4 Ba at 3.49 to 3.54 Å, where Se had 2 Se at 2.38 to 3.52 Å and 4 Ba at 3.35 to 3.43 Å. At a charge of 0, with one unpaired electron and 53% of the atoms' spin on one Se, it has 7 Se at 3.08 to 3.75 Å and 4 Ba at 3.44 to 3.49 Å, where Se had 7 Se at 2.38 to 3.75 Å and 4 Ba at 3.35 to 3.43 Å. At a charge of −1, it has 4 Ba at 3.33 to 3.49 Å and 8 Se at 3.33 to 3.95 Å, where Se had 7 Se at 2.38 to 3.75 Å and 4 Ba at 3.35 to 3.43 Å, and lies 0.4 Å off the site.", "The remaining notes are on the crystal's structure and ground state.", "Learned potentials relaxed some other structures of this formula and put them higher, and DFT didn't calculate them, so one may still be lower."]}, "run_times": {"this_property": ["Our DFT code, r²SCAN single point, 2 runs (8 atoms): 6 s (48 k-points) and 14 s (160 k-points) on 4 vCPUs (Intel Xeon 6975P-C).", "Our DFT code, r²SCAN single point with band energies, 5 runs (8 atoms): from 6 s (48 k-points, bands at 6 k-points) to 34 s (48 k-points, bands at 47 k-points) on 4 vCPUs, summing to 68 s.", "Our DFT code, HSE06 single point with band energies (8 atoms, 64 k-points, bands at 1 k-point): 53 s on 16 vCPUs (AMD EPYC).", "Our DFT code, r²SCAN DFPT Γ-point phonons, permittivity and Born charges with their ground state (8 atoms, 90 k-points, further k-points of its own for the field's response): 52 s on 16 vCPUs (AMD EPYC).", "pydefect, finite-size charge corrections, 12 runs: 2 to 3 s each on 4 vCPUs, summing to 32 s.", "Its runs, timed or not, include those on the perfect crystal, and the semilocal search for the defect's structures."]}}